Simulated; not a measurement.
{"series": "Exchange of X in SiCl3X with NH3, in the gas", "what_changes": "the ligand X", "about": "These values are gathered from the members' own records, and the series may have further members that aren't given here. A pair of members is compared in the methods that have both. The methods disagree on it if two put it in opposite orders, each by more than any stated margin, and it's otherwise too close to tell if one is within that margin. Signs are counted likewise. A percentage is null where the mean size is within the margin. Agreement between methods doesn't show that they're right.", "quantities": [{"quantity": "the reaction's enthalpy at 298 K, in kJ/mol", "methods_and_checks": ["Single points, in Gaussian bases, on PBE0-D3(BJ) structures, with shared vibrational and spin–orbit terms. CCSD(T) is in a triple-zeta basis, with MP2's correction to quadruple zeta. A member may never have been made. The check that follows covers only the members that are marked as within it. On 30 measured exchange enthalpies (nearly all the mean, per ligand, of replacing all of a centre's halides, methyls or hydrides with HF or water), ωB97M-V is off by a mean of 5 kJ/mol (11%), and passes the marks that were set beforehand."], "members": [{"member": "SiHCl3 (X = H)", "note": "It's within the check.", "ωB97M-V": -60.1, "PBE0-D3(BJ)": -54.8, "r²SCAN-D4": -62.3, "ωB97M(2)": -58.8, "CCSD(T)": -59.1}, {"member": "SiMeCl3 (X = Me)", "note": "It's within the check.", "ωB97M-V": -54.1, "PBE0-D3(BJ)": -50.1, "r²SCAN-D4": -55.4, "ωB97M(2)": -54.4, "CCSD(T)": -55.3}, {"member": "Si(nPr)Cl3 (X = nPr, propyl)", "note": "It's within the check.", "ωB97M-V": -51.2, "PBE0-D3(BJ)": -47.1, "r²SCAN-D4": -53.0, "ωB97M(2)": -50.9, "CCSD(T)": -51.7}, {"member": "Si(SiCl3)Cl3 (X = SiCl3, trichlorosilyl)", "ωB97M-V": -78.9, "PBE0-D3(BJ)": -59.9, "r²SCAN-D4": -70.2, "ωB97M(2)": -78.1, "CCSD(T)": -76.3}, {"member": "SiCl4 (X = Cl)", "note": "It's within the check.", "ωB97M-V": 14.5, "PBE0-D3(BJ)": 17.2, "r²SCAN-D4": 16.8, "ωB97M(2)": 14.0, "CCSD(T)": 13.4}], "agreement": {"margin": 4.0, "all methods": {"on_each_member's_sign": {"agree": 5, "disagree": 0}, "on_each_pair's_order": {"agree": 8, "disagree": 0, "too_close_to_tell": 2}}, "PBE0-D3(BJ) against ωB97M-V": {"on_each_member's_sign": {"agree": 5, "disagree": 0}, "on_each_pair's_order": {"agree": 9, "disagree": 0, "too_close_to_tell": 1}, "mean_difference": 7.02, "mean_absolute_difference_as_percent_of_the_mean_size": 13.6, "mean_absolute_difference_in_changes_between_members_as_percent_of_their_mean_size": 17.3}, "r²SCAN-D4 against ωB97M-V": {"on_each_member's_sign": {"agree": 5, "disagree": 0}, "on_each_pair's_order": {"agree": 9, "disagree": 0, "too_close_to_tell": 1}, "mean_difference": 1.14, "mean_absolute_difference_as_percent_of_the_mean_size": 6.3, "mean_absolute_difference_in_changes_between_members_as_percent_of_their_mean_size": 13.2}, "ωB97M(2) against ωB97M-V": {"on_each_member's_sign": {"agree": 5, "disagree": 0}, "on_each_pair's_order": {"agree": 9, "disagree": 0, "too_close_to_tell": 1}, "mean_difference": 0.32, "mean_absolute_difference_as_percent_of_the_mean_size": 1.2, "mean_absolute_difference_in_changes_between_members_as_percent_of_their_mean_size": 2.4}, "CCSD(T) against ωB97M-V": {"on_each_member's_sign": {"agree": 5, "disagree": 0}, "on_each_pair's_order": {"agree": 8, "disagree": 0, "too_close_to_tell": 2}, "mean_difference": 0.16, "mean_absolute_difference_as_percent_of_the_mean_size": 2.5, "mean_absolute_difference_in_changes_between_members_as_percent_of_their_mean_size": 5.0}}}, {"quantity": "the saddle point's enthalpy over the separate reactants at 298 K, in kJ/mol", "methods_and_checks": ["Single points, in Gaussian bases, on PBE0-D3(BJ) structures, with shared vibrational and spin–orbit terms. CCSD(T) is in a triple-zeta basis, with MP2's correction to quadruple zeta. A member may never have been made. The check that follows covers only the members that are marked as within it. A check on 9 measured activation energies (of β-hydride elimination from alkyls of B, Al and Ga, and of the decay of SiH4, Si2H6 and GeH4) missed its marks, as only 5 gave a saddle in PBE0. With ωB97M-V added for such saddles, 9 of the same cases give one, and ωB97M-V is off by a mean of 10 kJ/mol (6.3%), and most on Si2H6, whose saddle lies under its products. Its changes between like molecules are 83% off, and too few are clear for a verdict. Any complex of the two reactants isn't calculated here. Where a Lewis acid meets a base such as NH3 or H2O, the barrier from their complex can be higher by 100 kJ/mol or more."], "members": [{"member": "SiHCl3 (X = H)", "ωB97M-V": 154.3, "PBE0-D3(BJ)": 138.6, "r²SCAN-D4": 137.1, "ωB97M(2)": 160.8, "CCSD(T)": 163.6}, {"member": "SiMeCl3 (X = Me)", "ωB97M-V": 205.6, "PBE0-D3(BJ)": 190.9, "r²SCAN-D4": 190.0, "ωB97M(2)": 212.7, "CCSD(T)": 213.3}, {"member": "Si(nPr)Cl3 (X = nPr, propyl)", "ωB97M-V": 207.8, "PBE0-D3(BJ)": 192.8, "r²SCAN-D4": 191.2, "ωB97M(2)": 214.3, "CCSD(T)": 214.3}, {"member": "Si(SiCl3)Cl3 (X = SiCl3, trichlorosilyl)", "ωB97M-V": 123.6, "PBE0-D3(BJ)": 120.5, "r²SCAN-D4": 125.1, "ωB97M(2)": 131.8, "CCSD(T)": 138.3}, {"member": "SiCl4 (X = Cl)", "ωB97M-V": 71.8, "PBE0-D3(BJ)": 63.3, "r²SCAN-D4": 64.4, "ωB97M(2)": 75.6, "CCSD(T)": 78.4}], "agreement": {"margin": 4.0, "all methods": {"on_each_member's_sign": {"agree": 5, "disagree": 0}, "on_each_pair's_order": {"agree": 9, "disagree": 0, "too_close_to_tell": 1}}, "PBE0-D3(BJ) against ωB97M-V": {"on_each_member's_sign": {"agree": 5, "disagree": 0}, "on_each_pair's_order": {"agree": 9, "disagree": 0, "too_close_to_tell": 1}, "mean_difference": -11.4, "mean_absolute_difference_as_percent_of_the_mean_size": 7.5, "mean_absolute_difference_in_changes_between_members_as_percent_of_their_mean_size": 9.0}, "r²SCAN-D4 against ωB97M-V": {"on_each_member's_sign": {"agree": 5, "disagree": 0}, "on_each_pair's_order": {"agree": 9, "disagree": 0, "too_close_to_tell": 1}, "mean_difference": -11.1, "mean_absolute_difference_as_percent_of_the_mean_size": 7.6, "mean_absolute_difference_in_changes_between_members_as_percent_of_their_mean_size": 13.2}, "ωB97M(2) against ωB97M-V": {"on_each_member's_sign": {"agree": 5, "disagree": 0}, "on_each_pair's_order": {"agree": 9, "disagree": 0, "too_close_to_tell": 1}, "mean_difference": 6.42, "mean_absolute_difference_as_percent_of_the_mean_size": 4.2, "mean_absolute_difference_in_changes_between_members_as_percent_of_their_mean_size": 2.7}, "CCSD(T) against ωB97M-V": {"on_each_member's_sign": {"agree": 5, "disagree": 0}, "on_each_pair's_order": {"agree": 9, "disagree": 0, "too_close_to_tell": 1}, "mean_difference": 8.96, "mean_absolute_difference_as_percent_of_the_mean_size": 5.9, "mean_absolute_difference_in_changes_between_members_as_percent_of_their_mean_size": 5.4}}}]}